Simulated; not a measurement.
{"formula": "Sc4BiP2", "space_group": "Cmcm", "property": "electric field gradients and quadrupole couplings", "method": {"name": "r²SCAN", "program": "dft", "known_error": "In our tests on 74 crystals, 83 quadrupole couplings of various elements lay typically 10% from the measured ones, and within 25% four times in five, though small ones can be far off."}, "notes": ["The gradients are for atoms at rest. Vzz is the tensor's principal value of largest size. A coupling is the size of eQVzz/h, for the isotope's tabulated quadrupole moment Q (Stone, IAEA, INDC(NDS)-0833, 2021, and for Bi arXiv:2503.19488). A site's number counts its element's sites in the structure's order. The gradients are calculated with harder PAW data than usual, which can change the gradients at elements other than Bi by about a tenth.", "Spin–orbit coupling is left out, which can move the gradients at and beside Bi. In our tests it moved some heavy elements' by next to nothing, and Bi's in Bi₂Se₃ by over half."], "caution": "Some of these results are doubtful; see the notes after them.", "structure": {"cell": {"a": 3.89, "b": 12.374, "c": 12.704}, "sites": [["Sc", "4a", 0, 0, 0], ["Sc", "4c", 0, 0.4275, 0.25], ["Sc", "8f", 0, 0.2601, 0.6153], ["Bi", "4c", 0, 0.1085, 0.25], ["P", "8f", 0, 0.3675, 0.0568]], "relaxed_in": "r²SCAN", "starting_structure": "a guess, made by putting other elements into another crystal's structure, and relaxing or resizing it with learned potentials"}, "values": {"sites": {"Sc1": {"Vzz_1e21_V_per_m2": 6.07, "asymmetry": 0.07, "isotope": "45Sc", "quadrupole_coupling_size_MHz": 32.3, "highest_NQR_line_MHz": 6.92}, "Sc2": {"Vzz_1e21_V_per_m2": -3.12, "asymmetry": 0.83, "isotope": "45Sc", "quadrupole_coupling_size_MHz": 16.6, "highest_NQR_line_MHz": 3.29}, "Sc3": {"Vzz_1e21_V_per_m2": -1.9, "asymmetry": 0.45, "isotope": "45Sc", "quadrupole_coupling_size_MHz": 10.1, "highest_NQR_line_MHz": 2.12}, "Bi": {"Vzz_1e21_V_per_m2": -24.9, "asymmetry": 0.26, "Vzz_axis": "along a", "isotope": "209Bi", "quadrupole_coupling_size_MHz": 254, "highest_NQR_line_MHz": 42.2}, "P": {"Vzz_1e21_V_per_m2": -0.98, "asymmetry": 0.1}}}, "ground_state": {"method": "r²SCAN", "program": "dft", "energy_above_hull_meV_per_atom": 9, "magnetic_order": "none"}, "notes_on_the_results": {"notes": ["By Löwdin's projections, Bi's p orbital along the axis of Vzz holds 1.37 electrons, and the two across it 1.35 each on average. These counts move charge from anions to cations, so they compare only between sites with like neighbours, and to about 0.03 electron. In our tests an imbalance of under 0.2 electron followed the gradient poorly.", "At Sc1, Sc2, Sc3 and P, a coarser mesh of k-points may change the gradient by up to a quarter, or by 0.04 × 10²¹ V/m² where it is small.", "Where the asymmetry is near 1, Vzz's sign and axis say little."]}, "run_times": {"this_property": ["r²SCAN single point with electric field gradients, 2 runs (14 atoms, 800 eV cutoff): 25 s (324 k-points) and 46 s (640 k-points) on 16 vCPUs (AMD EPYC).", "r²SCAN single point (14 atoms, 324 k-points): 15 s on 16 vCPUs (AMD EPYC).", "Together these used 23 vCPU-minutes."]}}